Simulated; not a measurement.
{"property": "hyperfine couplings of a paramagnetic defect, as ESR and ENDOR would see them", "host": "α-Al₂O₃", "formula": "Al2O3", "defect": "an interstitial Rh", "symbol": "Rh_i", "charge": 1, "spin_S": "1", "method": "Every coupling is calculated by DFT, and not measured, in the plane-wave PAW program VASP 6.6.1 (a patched build), with the tensors as in Szász, Hornos, Marsman and Gali (Phys. Rev. B 88, 075202). Each is under its method's name: the screened hybrid HSE06; DD-PBE0, an unscreened hybrid with a share of 1/ε∞ = 0.322 of exact exchange (with ε∞ from r²SCAN in our DFT code); the meta-GGA r²SCAN; or the GGA PBEsol. With less exact exchange a trapped carrier tends to spread further. The cell has 190 sites, on r²SCAN's lattice from our DFT code, with the Γ point alone, a cutoff of 400 eV and the PAW files Al_GW, O and Rh_sv_GW. The starting structure and the spin came from an earlier search over sites, shapes and spins, in r²SCAN and HSE06 in our DFT code. HSE06 relaxed it at that spin, aiming at forces under 0.05 eV/Å. Each method was then made self-consistent at that one structure and spin, from HSE06's orbitals. The contact term includes VASP's perturbative term for the core's polarisation at O and Rh, which VASP finds with a GGA's potential in every method. It leaves out the frozen core's polarisation at Al. No zero-field splitting is given, since this method can't give one for spins on heavier atoms or on separate anions. The calculation is scalar-relativistic, with no spin–orbit coupling, and so has no g shift and no orbital term. It has no vibrations either. Nuclear spins, moments and abundances are from EasySpin's table, after Stone (IAEA INDC(NDS)-0658 and 0650).", "lab_check": "For transition-metal guests' own nuclei, the method missed its check against 28 measured couplings: HSE06's median error in a coupling's size was 39%, with 8 within 30%. DD-PBE0's was 39%, r²SCAN's 51% and PBEsol's 48%. Even the 16 d³ and d⁵ ions of V to Fe, which have little orbital moment, were all too small in size in HSE06, by 30 to 57%. The 5 d⁷ and d⁸ ions of Co, Ni and Cu, whose orbital term is left out, were all too large, by 15 to 216%. For nuclei other than transition-metal guests' own, the method passed its check against 73 measured couplings of 45 centres: HSE06's median error in a coupling's size was 7%, with 65 within 30%. DD-PBE0's was 7%, r²SCAN's 10% and PBEsol's 19%. HSE06's median error in 16 measured quadrupole couplings' sizes was 8%, and 58 of 71 centres had the point group of their source's model. Signs weren't checked, and many of the measured values were read from abstracts or from others' tables. Another 8 measured centres have no finished calculation.", "known_error": "In tests in HSE06 on a few centres, the largest coupling of the atom with the most spin changed by up to 7% in a cell twice as large (5 centres, in SiC, AlN, Si₃N₄ and HfO₂), by up to 3% with a higher cutoff and finer grids (9 centres), and by under 1% when relaxed further (10). In the first two of those tests, weaker couplings changed by up to 11% and 6%. All of those were at the Γ point. For five more centres in smaller cells of InGaZnO₄, In₂O₃ and ZnO, three of them at a mean-value point, the higher cutoff and finer grids changed none by over 4%. In narrower gaps the spin reaches further, and the errors are larger: for Se⁺ in Si, in PBEsol, 512 sites on a mesh changed the nearest Si's coupling by about 20%, and a weaker one by over a factor of two. Each PAW file was tested on a few small radicals or free ions, against all-electron X2C in PySCF in the same functional, with the coupling's operator by our own code. Each isotope below has VASP's error in a for the worst test with s-like spin, and for the worst with pure p or d spin, whose a comes from polarisation alone, where there was such a test. Those errors are percentages of the all-electron HSE06 value, and a positive one lies on the side away from zero. With p or d spin, much of r²SCAN's and PBEsol's difference from HSE06 in a is this error in the core's treatment, so b and the atoms' spins compare the functionals more fairly. The field gradients weren't tested in that way. Quadrupole couplings of B, Zn, Ga, Ge and In may be somewhat off. Searching 47 defects again, with three times the random moves, found a state that was over 0.1 eV lower at 5 of their 154 stable charges (3%), all in oxides.", "definitions": "Couplings are for H = S·A·I, with the state's whole spin S, and include the sign of the isotope's magnetic moment. The isotropic part a is the contact term. The axial part b is half of the dipolar principal value of largest size, so an axial tensor has a + 2b along its axis and a − b across it. At g = 2, 28.0 MHz splits a line by 1 mT. Vzz is the electric field gradient's principal value of largest size, and η is |Vxx − Vyy|/|Vzz|. In the methods other than HSE06, b and Vzz are from the principal values whose axes lie nearest to HSE06's. An atom's spin is the net spin, in electrons, of all the space that is nearer to it than to any other atom, so a vacancy's is shared among its neighbours. The parts by angular momentum are those within its PAW sphere, which misses much of a diffuse orbital and can take in some of a neighbour's. Places are in Å from the defect's middle. They and the axes are in the Cartesian frame of the primitive cell below. A small v is a vacancy.", "notes": ["Spin lies in the d shell of Rh. Except in high-spin d⁵ and octahedral d³, the missing orbital term can change its couplings by up to a factor of three, or even their sign.", "The quadrupole coupling of Al may be somewhat too small, through its PAW file."], "structure_in_HSE06": {"in_words": "One Rh lies between the sites, with 6 O at 2.15 Å and 2 Al at 2.24 Å.", "atoms_as_element_x_y_z_spin": ["Rh 0.00 0.00 0.00 1.51", "O -0.84 1.59 -1.18 0.08", "O -1.79 0.07 1.18 0.08", "O -0.96 -1.52 -1.18 0.08", "O 1.79 -0.07 -1.18 0.08", "O 0.96 1.52 1.18 0.08", "O 0.84 -1.59 1.18 0.08", "Al 0.00 0.00 -2.24 -0.01", "Al 0.00 0.00 2.24 -0.01"]}, "spin_on_all_atoms_by_element": {"HSE06": {"Al": -0.02, "O": 0.51, "Rh": 1.51}, "DD-PBE0": {"Al": -0.03, "O": 0.49, "Rh": 1.54}, "r²SCAN": {"Al": -0.02, "O": 0.54, "Rh": 1.48}, "PBEsol": {"Al": 0.0, "O": 0.6, "Rh": 1.4}}, "isotopes": {"¹⁰³Rh": {"I": "1/2", "γ/2π_MHz/T": -1.348, "natural_abundance_percent": 100.0, "tests_on_radicals": {"with pure d spin": {"all_electron_a_in_HSE06_MHz": 95.3, "VASP's_error_percent": {"HSE06": 2, "r²SCAN": 7, "PBEsol": 1}}}}, "¹⁷O": {"I": "5/2", "γ/2π_MHz/T": -5.774, "Q_barn": -0.0256, "natural_abundance_percent": 0.038, "tests_on_radicals": {"with s-like spin": {"all_electron_a_in_HSE06_MHz": -275, "VASP's_error_percent": {"HSE06": 3, "r²SCAN": 15, "PBEsol": 6}}, "with pure p spin": {"all_electron_a_in_HSE06_MHz": -58.8, "VASP's_error_percent": {"HSE06": 5, "r²SCAN": 69, "PBEsol": 19}}, "VASP's_error_in_b_in_HSE06_percent": 2}}, "²⁷Al": {"I": "5/2", "γ/2π_MHz/T": 11.103, "Q_barn": 0.1466, "natural_abundance_percent": 100.0, "tests_on_radicals": {"with s-like spin": {"all_electron_a_in_HSE06_MHz": 640, "VASP's_error_percent": {"HSE06": -1, "r²SCAN": -5, "PBEsol": 0}}, "with pure p spin": {"all_electron_a_in_HSE06_MHz": -118, "VASP's_error_percent": {"HSE06": 4, "r²SCAN": 11, "PBEsol": -4}}, "VASP's_error_in_b_in_HSE06_percent": 0}}}, "about_the_shells": "No symmetry was imposed on the runs. The approximate point group has those of the crystal's operations that keep the nearby atoms within 0.07 Å (0.2 Å in a flexible network, if its bonds match), and the main spins and their couplings within 15%, in HSE06 or on a mesh if one was run. Spins and tensors are averaged over it, since the supercell and its k-point often have less symmetry than the defect. Where they split like nuclei by more than that, the group found is too low. A shell is the nuclei of one element that lie about as far from the defect's middle and whose principal values match within about 5% of the largest, by symmetry or by chance. Its values are their mean, and its place, neighbours and axis are those of one of them. Only the defect's own atoms, those with the most spin and the most strongly coupled are given, and none that lies nearly as close to the defect's image in the next cell. The values are for one frozen structure, whose spin can be gathered on fewer atoms than ESR finds. A real centre that hops or tunnels between like distortions shows their average, and one on another of the host's sites may differ.", "approximate_point_group": "S6", "shells": [{"nucleus": "¹⁰³Rh", "count": 1, "role": "the defect's own and the one with the most spin in HSE06", "place_Å": "0.00 0.00 0.00", "neighbours": "6 O at 2.15 Å and 2 Al at 2.24 Å", "spin_on_each_atom": {"HSE06": 1.511, "DD-PBE0": 1.536, "r²SCAN": 1.482, "PBEsol": 1.405}, "spin_in_its_sphere_in_HSE06": {"s": -0.001, "p": -0.006, "d": 1.527}, "isotropic_a_MHz": {"HSE06": 71.6, "DD-PBE0": 80.1, "r²SCAN": 82.1, "PBEsol": 42.6}, "core's_part_of_a_in_HSE06_MHz": 15.9, "axial_b_MHz": {"HSE06": 3.06, "DD-PBE0": 3.11, "r²SCAN": 2.68, "PBEsol": 2.8}, "principal_values_in_HSE06_MHz": [77.7, 68.5, 68.5], "axis_of_b_in_HSE06": "0.00 0.00 1.00"}, {"nucleus": "¹⁷O", "count": 6, "place_Å": "-1.79 0.07 1.18", "from_the_nearest_atom_with_the_most_spin_Å": 2.15, "neighbours": "4 Al at 1.88 to 2.09 Å and 1 Rh at 2.15 Å", "spin_on_each_atom": {"HSE06": 0.082, "DD-PBE0": 0.079, "r²SCAN": 0.085, "PBEsol": 0.093}, "spin_in_its_sphere_in_HSE06": {"s": 0.008, "p": 0.064}, "isotropic_a_MHz": {"HSE06": -33.5, "DD-PBE0": -33.8, "r²SCAN": -36.0, "PBEsol": -33.3}, "core's_part_of_a_in_HSE06_MHz": 5.36, "axial_b_MHz": {"HSE06": -7.69, "DD-PBE0": -7.54, "r²SCAN": -7.99, "PBEsol": -8.18}, "principal_values_in_HSE06_MHz": [-48.9, -25.9, -25.8], "axis_of_b_in_HSE06": "0.85 0.01 -0.52", "quadrupole_coupling_eQVzz/h_MHz": {"HSE06": 1.77, "DD-PBE0": 1.75, "r²SCAN": 1.71, "PBEsol": 1.78}, "η_in_HSE06": 0.35}, {"nucleus": "²⁷Al", "count": 2, "place_Å": "0.00 0.00 2.24", "from_the_nearest_atom_with_the_most_spin_Å": 2.24, "neighbours": "6 O at 1.82 to 2.09 Å and 1 Rh at 2.24 Å", "spin_on_each_atom": {"HSE06": -0.012, "DD-PBE0": -0.013, "r²SCAN": -0.011, "PBEsol": -0.008}, "spin_in_its_sphere_in_HSE06": {"s": -0.004, "p": -0.005, "d": -0.002}, "isotropic_a_MHz": {"HSE06": -16.2, "DD-PBE0": -16.9, "r²SCAN": -14.9, "PBEsol": -13.5}, "axial_b_MHz": {"HSE06": 0.73, "DD-PBE0": 0.71, "r²SCAN": 0.71, "PBEsol": 0.79}, "principal_values_in_HSE06_MHz": [-16.9, -16.9, -14.8], "axis_of_b_in_HSE06": "0.00 0.00 1.00", "quadrupole_coupling_eQVzz/h_MHz": {"HSE06": -5.55, "DD-PBE0": -5.38, "r²SCAN": -5.77, "PBEsol": -6.22}, "η_in_HSE06": 0.0}, {"nucleus": "²⁷Al", "count": 6, "place_Å": "0.01 -2.79 2.43", "from_the_nearest_atom_with_the_most_spin_Å": 3.7, "neighbours": "6 O at 1.83 to 1.98 Å", "spin_on_each_atom": {"HSE06": 0.003, "DD-PBE0": 0.003, "r²SCAN": 0.003, "PBEsol": 0.004}, "spin_in_its_sphere_in_HSE06": {"s": 0.001, "p": 0.001, "d": 0.001}, "isotropic_a_MHz": {"HSE06": 3.08, "DD-PBE0": 2.76, "r²SCAN": 3.42, "PBEsol": 4.63}, "axial_b_MHz": {"HSE06": 0.56, "DD-PBE0": 0.54, "r²SCAN": 0.56, "PBEsol": 0.61}, "principal_values_in_HSE06_MHz": [4.2, 2.65, 2.4], "axis_of_b_in_HSE06": "-0.35 -0.66 0.66", "quadrupole_coupling_eQVzz/h_MHz": {"HSE06": -3.75, "DD-PBE0": -3.79, "r²SCAN": -3.59, "PBEsol": -3.59}, "η_in_HSE06": 0.62}, {"nucleus": "²⁷Al", "count": 6, "place_Å": "-2.45 -1.42 0.24", "from_the_nearest_atom_with_the_most_spin_Å": 2.84, "neighbours": "6 O at 1.83 to 2.06 Å", "spin_on_each_atom": {"HSE06": -0.003, "DD-PBE0": -0.003, "r²SCAN": -0.003, "PBEsol": -0.002}, "spin_in_its_sphere_in_HSE06": {"p": -0.001, "d": -0.001}, "isotropic_a_MHz": {"HSE06": -1.59, "DD-PBE0": -1.64, "r²SCAN": -1.65, "PBEsol": -1.56}, "axial_b_MHz": {"HSE06": 0.67, "DD-PBE0": 0.68, "r²SCAN": 0.67, "PBEsol": 0.64}, "principal_values_in_HSE06_MHz": [-2.32, -2.19, -0.25], "axis_of_b_in_HSE06": "0.85 0.52 -0.06", "quadrupole_coupling_eQVzz/h_MHz": {"HSE06": 2.06, "DD-PBE0": 2.08, "r²SCAN": 1.96, "PBEsol": 1.96}, "η_in_HSE06": 0.85}, {"nucleus": "¹⁷O", "count": 6, "place_Å": "-3.32 0.00 3.27", "from_the_nearest_atom_with_the_most_spin_Å": 4.66, "neighbours": "4 Al at 1.85 to 1.98 Å", "spin_on_each_atom": {"HSE06": 0.003, "DD-PBE0": 0.003, "r²SCAN": 0.003, "PBEsol": 0.004}, "spin_in_its_sphere_in_HSE06": {"p": 0.002}, "isotropic_a_MHz": {"HSE06": -1.35, "DD-PBE0": -1.27, "r²SCAN": -1.61, "PBEsol": -1.79}, "core's_part_of_a_in_HSE06_MHz": 0.13, "axial_b_MHz": {"HSE06": -0.28, "DD-PBE0": -0.27, "r²SCAN": -0.32, "PBEsol": -0.35}, "principal_values_in_HSE06_MHz": [-1.92, -1.07, -1.06], "axis_of_b_in_HSE06": "-0.59 -0.02 0.81", "quadrupole_coupling_eQVzz/h_MHz": {"HSE06": 2.36, "DD-PBE0": 2.36, "r²SCAN": 2.25, "PBEsol": 2.2}, "η_in_HSE06": 0.59}, {"nucleus": "²⁷Al", "count": 6, "place_Å": "2.39 4.12 4.58", "from_the_nearest_atom_with_the_most_spin_Å": 6.61, "neighbours": "6 O at 1.85 to 1.97 Å", "spin_on_each_atom": {"HSE06": 0.0, "DD-PBE0": 0.0, "r²SCAN": 0.0, "PBEsol": 0.001}, "isotropic_a_MHz": {"HSE06": 0.44, "DD-PBE0": 0.38, "r²SCAN": 0.54, "PBEsol": 0.76}, "axial_b_MHz": {"HSE06": 0.1, "DD-PBE0": 0.1, "r²SCAN": 0.11, "PBEsol": 0.11}, "principal_values_in_HSE06_MHz": [0.64, 0.34, 0.34], "axis_of_b_in_HSE06": "0.35 0.66 0.66", "quadrupole_coupling_eQVzz/h_MHz": {"HSE06": 2.13, "DD-PBE0": 2.16, "r²SCAN": 2.02, "PBEsol": 2.02}, "η_in_HSE06": 0.65}], "agreement_between_methods": {"about": "Each is against HSE06. The overlap is 1 − Σ|s − s′|/Σ(|s| + |s′|) over all atoms, and is 1 where their spins are the same. The counts and the mean are over the shells above that have a principal value of 5 MHz or more in HSE06, and the mean is of the changes' sizes, in the principal value whose axis lies nearest to that of HSE06's largest.", "DD-PBE0": {"overlap_of_the_atoms'_spins": 0.99, "shells_with_the_same_sign_of_a": "3 of 3", "same_strongest_shell": true, "mean_change_in_the_largest_principal_value_percent": 5}, "r²SCAN": {"overlap_of_the_atoms'_spins": 0.98, "shells_with_the_same_sign_of_a": "3 of 3", "same_strongest_shell": true, "mean_change_in_the_largest_principal_value_percent": 9}, "PBEsol": {"overlap_of_the_atoms'_spins": 0.95, "shells_with_the_same_sign_of_a": "3 of 3", "same_strongest_shell": false, "mean_change_in_the_largest_principal_value_percent": 18}}, "host_crystal": {"space_group": "R-3c", "primitive_cell_Å": ["-4.7596 0.0000 0.0000", "2.3798 -4.1219 0.0000", "-2.3798 1.3740 4.3321"], "supercell_matrix": [[-2, -3, -1], [0, 2, -1], [3, 0, -1]], "nearest_image_Å": 12.7}, "run_times": ["a rough start in PBEsol or PBEsol+U, an HSE06 relaxation, and the couplings in HSE06 and then in the three other methods, in VASP (191 atoms): 3,323 s on 16 vCPUs (AMD EPYC)."]}